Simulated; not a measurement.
{"formula": "C11H17N3O4S", "space_group": "P-1", "property": "band gap", "method": {"name": "HSE06, without phonons or spin–orbit coupling, but for the values that name the coupling", "program": "dft", "known_error": ""}, "notes": ["Coordinates of k are in the reciprocal axes of the conventional cell."], "values": {"band_gap_eV": 3.41, "gap_type": "indirect", "valence_top_at": "zone-boundary point k = (0.5, 0, 0.5)", "conduction_bottom_at": "zone-boundary point k = (0.5, 0.5, 0.5)", "least_direct_gap_eV": 3.45, "least_direct_gap_at": "zone-boundary point k = (0.5, 0.5, 0.5)", "band_gap_with_spin_orbit_eV": 3.41}, "structure": {"cell": {"a": 7.193, "b": 9.528, "c": 10.816, "alpha": 73.64, "beta": 72.39, "gamma": 70.26}, "sites": [["C", "2i", 0.0352, 0.1132, 0.2546], ["C", "2i", 0.0553, 0.2312, 0.5616], ["C", "2i", 0.142, 0.1787, 0.1255], ["C", "2i", 0.1584, 0.3259, 0.1048], ["C", "2i", 0.2267, 0.6063, 0.0647], ["C", "2i", 0.2275, 0.0959, 0.0239], ["C", "2i", 0.2683, 0.389, 0.9843], ["C", "2i", 0.3327, 0.1603, 0.9026], ["C", "2i", 0.3564, 0.306, 0.8824], ["C", "2i", 0.3678, 0.4877, 0.681], ["C", "2i", 0.3906, 0.9453, 0.8127], ["H", "2i", 0.0574, 0.8113, 0.6766], ["H", "2i", 0.0614, 0.6338, 0.0961], ["H", "2i", 0.115, 0.5619, 0.3967], ["H", "2i", 0.0934, 0.3864, 0.1856], ["H", "2i", 0.1816, 0.0057, 0.5429], ["H", "2i", 0.2069, 0.716, 0.3002], ["H", "2i", 0.2099, 0.9831, 0.042], ["H", "2i", 0.2293, 0.952, 0.8387], ["H", "2i", 0.4842, 0.8082, 0.5019], ["H", "2i", 0.2731, 0.7108, 0.0269], ["H", "2i", 0.2829, 0.5802, 0.7339], ["H", "2i", 0.2959, 0.5387, 0.1474], ["H", "2i", 0.2663, 0.453, 0.645], ["H", "2i", 0.3993, 0.8556, 0.3778], ["H", "2i", 0.4655, 0.8633, 0.8883], ["H", "2i", 0.4635, 0.9116, 0.7175], ["H", "2i", 0.4834, 0.5241, 0.5983], ["O", "2i", 0.3007, 0.5274, 0.9576], ["O", "2i", 0.3563, 0.845, 0.4734], ["O", "2i", 0.4175, 0.0917, 0.797], ["O", "2i", 0.4743, 0.3598, 0.7654], ["N", "2i", 0.0481, 0.9701, 0.2848], ["N", "2i", 0.0715, 0.0807, 0.5987], ["N", "2i", 0.0938, 0.6766, 0.3673], ["S", "2i", 0.2243, 0.2951, 0.4273]], "relaxed_in": "r²SCAN+rVV10", "starting_structure": "a measured one from the Crystallography Open Database"}, "ground_state": {"method": "r²SCAN+rVV10", "program": "dft", "energy_above_hull_meV_per_atom": 241, "band_gap_eV": 2.65, "magnetic_order": "none"}, "notes_on_the_results": {"notes": ["Spin–orbit coupling doesn't change the gap in r²SCAN on this structure, and so is taken not to change HSE06's.", "The remaining notes are on the crystal's structure and ground state.", "Its volume ends 6% smaller than in the measured structure from which it began. The calculation leaves out thermal and zero-point expansion."]}, "run_times": {"this_property": ["HSE06 single point with band energies (72 atoms, 18 k-points, bands at 6 k-points): 90 s on 32 vCPUs (Intel Xeon).", "r²SCAN single point, 2 runs (72 atoms): 7 s (18 k-points) and 21 s (72 k-points) on 16 vCPUs (AMD EPYC).", "r²SCAN single point with band energies, 3 runs (72 atoms, 18 k-points): from 9 s (bands at 15 k-points) to 31 s (bands at 59 k-points) on 16 vCPUs, summing to 66 s.", "r²SCAN+SOC single point with band energies (72 atoms, 18 k-points, with a search for the band edges over many further k-points): 46 s on 16 vCPUs (Intel Xeon).", "Together these used 85 vCPU-minutes.", "Of these, the runs added for a study of the band edges with spin–orbit coupling (methods run: r²SCAN, r²SCAN+SOC) used 37 vCPU-minutes.", "A calculation may also rest on runs that weren't added for it."]}}